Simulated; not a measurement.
{"formula": "Ba2LaGaSe5", "space_group": "Cmc2_1", "property": "refractive index and optical absorption", "method": {"name": "r²SCAN+rVV10 by independent particles, moved to HSE06's gap, without excitons, local fields, phonons or spin–orbit coupling", "program": "dft", "known_error": "In our tests on 54 crystals with direct gaps over 1.2 eV, it missed the refractive index measured below the gap by 3% on average, while Abbe numbers were about a quarter too high, and absorption near the edge was often only half the measured."}, "notes": ["r²SCAN+rVV10 misplaces the f levels of La, so the transitions from or to them are unreliable.", "The onsets share the error of HSE06's gap. In our tests on 150 semiconductors to which it gave 1 to 4 eV, HSE06 missed the measured gap by 0.3 eV on average, and was up to about 1 eV too narrow in ionic ones.", "The remaining notes are on the crystal's structure and ground state.", "The gap in r²SCAN+rVV10 is typically 20 to 30% too narrow, by our tests."], "caution": "Some of these results are doubtful; see the notes after them.", "values": {"refractive_index_at_long_wavelengths": 2.44, "electronic_permittivity": 5.94, "refractive_index_at_589_nm": 2.66, "refractive_index_at_589_nm_by_polarisation": {"along a": 2.7, "along b": 2.57, "along c": 2.72}, "birefringence_at_long_wavelengths": 0.072, "birefringence_at_589_nm": 0.149, "abbe_number": null, "onset_of_direct_absorption_at_1_per_μm_eV": 1.93, "onset_above_band_gap_eV": 0.17, "onset_of_direct_absorption_at_10_per_μm_eV": 3.62, "direct_absorption_at_589_nm_per_μm": 2.2, "efficiency_of_an_ideal_solar_cell_0.5_μm_thick_by_direct_absorption_percent": 22.1}, "structure": {"cell": {"a": 4.285, "b": 18.932, "c": 13.464}, "sites": [["Ba", "4a", 0, 0.1187, 0], ["Ba", "4a", 0, 0.1244, 0.3495], ["La", "4a", 0, 0.1984, 0.6552], ["Ga", "4a", 0, 0.4457, 0.2691], ["Se", "4a", 0, 0.0321, 0.6712], ["Se", "4a", 0, 0.2987, 0.006], ["Se", "4a", 0, 0.3202, 0.3157], ["Se", "4a", 0, 0.3504, 0.6738], ["Se", "4a", 0, 0.4957, 0.9228]], "relaxed_in": "r²SCAN+rVV10", "starting_structure": "a calculated one from the Alexandria database"}, "ground_state": {"method": "r²SCAN+rVV10", "program": "dft", "energy_above_hull_meV_per_atom": 28, "magnetic_order": "none"}, "notes_on_the_results": {"notes": ["Every transition is moved up by 0.50 eV, which makes the least direct gap 1.76 eV, as in HSE06. That is also its band gap.", "The transition across r²SCAN+rVV10's least direct gap, at Γ, is weak: its Kane energy 2|p|²/m is 0.61 eV, as a mean over polarisations (0.00 along a, 1.8 along b and 0.00 along c). The first transition at that point whose mean Kane energy is 1 eV or more lies 1.64 eV higher.", "Some polarisation reaches 1 per μm at 1.82 eV, and at 2.02 eV all of them do, a spread of 0.21 eV. By axis, it is first reached at 1.93 eV along a, 1.82 eV along b and 2.02 eV along c.", "Up to 9 eV, the mean ε₂, smoothed by 0.1 eV, has peaks of 1.0 at 2.8 eV, 8.0 at 4.8 eV and 9.8 at 6.7 eV.", "Light of 589 nm lies above the direct gap, so the index there is the real part of a complex one, which we haven't tested and which can change fast with the wavelength. The mean index rises by 0.0465 from 656 to 486 nm, for an Abbe number of 35.7, which doesn't count, since the crystal absorbs at or near those wavelengths.", "Sunlight (AM1.5G) offers 20.8 mA/cm² above the band gap of 1.76 eV, of which a film 500 nm thick on a mirror, with no reflection at its front, absorbs 16.5. With only the radiative loss of a perfect absorber with that gap, a film's efficiency would be 22.1%.", "Spin–orbit coupling, which is left out, narrows the band gap by 0.09 eV, and may move the onsets by as much.", "The remaining notes are on the crystal's structure and ground state.", "The crystal lies 28 meV per atom above another structure of this formula, one from OQMD in space group Pnma."]}, "run_times": {"this_property": ["HSE06 single point with band energies (18 atoms, 24 k-points, bands at 2 k-points): 39 s on 32 vCPUs (AMD EPYC).", "r²SCAN+rVV10 single point with independent-particle optics (18 atoms, 40 k-points, 20-point k-mesh for the optics, 264 bands, k·p interpolation between the k-points): 3.2 min on 4 vCPUs (AMD EPYC).", "r²SCAN+rVV10 single point with independent-particle optics (18 atoms, 40 k-points, 1 k-point for the optics, 73 empty bands): 2.1 min on 4 vCPUs (AMD EPYC).", "Together these used 42 vCPU-minutes."]}}